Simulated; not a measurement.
{"formula": "V3W3Al2", "space_group": "R32", "property": "Bader charges", "method": {"name": "r²SCAN, with Bader's analysis of the density", "program": "our DFT code", "known_error": "In our tests on over 100 crystals, our DFT code's and VASP's mean charges of an element differed by 0.01 e in the median, and by about 0.3 e at most, in perchlorates, where our DFT code's match a calculation with all the electrons."}, "notes": ["A Bader charge is not an oxidation state: in a salt it's usually smaller, and in an alloy it also counts how the atoms share the space.", "Our own script averages the atoms' charges, and gives any maximum of the density on a bond between two like atoms of a non-metal or metalloid to those atoms.", "Electrons between the atoms, as in an electride, count as an atom's unless the density has a maximum there.", "The values leave out spin–orbit coupling."], "caution": "The crystal's structure or ground state is in some doubt; see the notes after the results.", "structure": {"cell": {"a": 6.92, "c": 8.375}, "sites": [["V", "9d", 0.7402, 0, 0], ["W", "9e", 0.2484, 0, 0.5], ["Al", "6c", 0, 0, 0.2426]], "relaxed_in": "r²SCAN", "starting_structure": "a calculated one from the Open Quantum Materials Database"}, "values": {"mean_charges_e": {"V": 0.67, "W": -1.41, "Al": 1.1}, "mean_basin_volumes_Å3": {"V": 11.1, "W": 21.7, "Al": 8.7}}, "ground_state": {"method": "r²SCAN", "program": "our DFT code", "energy_above_hull_meV_per_atom": 46, "magnetic_order": "ferromagnetic"}, "notes_on_the_results": {"notes": ["The remaining notes are on the crystal's structure and ground state.", "DFT often gives a metal weak moments that the real one lacks, so this one's may not be real."]}, "run_times": {"this_property": ["Our DFT code, r²SCAN single point with Bader charges (8 atoms, 686 k-points, spin-polarised): 2.6 min on 4 vCPUs (AMD EPYC)."]}}